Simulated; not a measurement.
{"formula": "Ti2S", "space_group": "Pnma", "property": "relaxed structure and formation energy", "method": {"name": "r²SCAN", "program": "dft", "known_error": "On compounds other than oxides and halides in our tests, it missed measured formation enthalpies by 0.06 eV per atom and volumes by 1.6% on average. Its competing phases and elements may have used any of our builds. Put on one zero, their energies agreed within 0.13 meV per atom in nine of ten, but about one magnetic run in fifty ended in another state."}, "notes": ["A learned potential took the relaxation's first steps, and DFT finished it. No distortion of lower symmetry was looked for, except any that an order of spins or orbitals brings, so the crystal may be unstable against one.", "The hull is built from a list of measured and predicted phases of these elements, in the same method. Most of those were relaxed by a learned potential and then loosely by DFT, which in a few left the potential's cell as it was.", "In our tests the cohesive energies of 22 transition metals missed by 0.4 eV per atom on average, and a compound carries its elements' errors in proportion.", "The states at the Fermi level are averaged over about 0.1 eV.", "A label such as Ti1 counts that element's sites, in the structure's order.", "The formation energy is relative to ω-Ti (lower in r²SCAN than its usual form) and orthorhombic S₈."], "structure": {"cell": {"a": 17.208, "b": 3.339, "c": 9.15}, "sites": [["Ti", "4c", 0.0118, 0.25, 0.1168], ["Ti", "4c", 0.1109, 0.25, 0.8406], ["Ti", "4c", 0.1587, 0.25, 0.5345], ["Ti", "4c", 0.267, 0.25, 0.2575], ["Ti", "4c", 0.3508, 0.25, 0.5861], ["Ti", "4c", 0.4695, 0.25, 0.8846], ["S", "4c", 0.1259, 0.25, 0.28], ["S", "4c", 0.2388, 0.25, 0.9713], ["S", "4c", 0.424, 0.25, 0.1567]], "relaxed_in": "r²SCAN", "before_relaxation": {"source": "a guess, made by putting other elements into another crystal's structure, and relaxing or resizing it with learned potentials", "space_group": "Pnma", "cell": {"a": 17.254, "b": 3.337, "c": 9.177}, "sites": [["Ti", "4c", 0.011, 0.25, 0.1162], ["Ti", "4c", 0.1112, 0.25, 0.8403], ["Ti", "4c", 0.1581, 0.25, 0.5322], ["Ti", "4c", 0.2665, 0.25, 0.2584], ["Ti", "4c", 0.3511, 0.25, 0.5848], ["Ti", "4c", 0.4696, 0.25, 0.8833], ["S", "4c", 0.1246, 0.25, 0.2802], ["S", "4c", 0.239, 0.25, 0.9713], ["S", "4c", 0.4233, 0.25, 0.1569]]}}, "values": {"formation_energy_eV_per_atom": -1.195, "energy_above_hull_meV_per_atom": 15, "cohesive_energy_eV_per_atom": 5.3, "band_gap_eV": 0.0, "states_at_fermi_level_per_eV_per_atom": 0.63, "unenhanced_sommerfeld_coefficient_mJ_per_K2_per_mol_of_atoms": 1.49, "density_g_per_cm3": 4.84, "volume_Å3_per_atom": 14.6, "magnetic_order": "none", "dimensions_of_bonding": 3, "is_polar": false, "nearest_neighbours_Å": {"Ti–S": 2.4}, "neighbours": {"Ti1": "2 S at 2.47 and 2.56 Å and 12 Ti at 2.72 to 3.34 Å", "Ti2": "3 S (2 at 2.45 and 1 at 2.50 Å) and 11 Ti at 2.72 to 3.34 Å", "Ti3": "5 S (1 at 2.40, 2 at 2.46 and 2 at 2.50 Å) and 10 Ti at 2.92 to 3.34 Å", "Ti4": "5 S at 2.44 to 2.85 Å and 10 Ti at 2.79 to 3.34 Å", "Ti5": "4 S (2 at 2.47 and 2 at 2.50 Å) and 12 Ti at 2.88 to 3.41 Å", "Ti6": "5 S (2 at 2.51, 2 at 2.53 and 1 at 2.61 Å) and 11 Ti at 2.89 to 3.41 Å", "S1": "7 Ti at 2.40 to 2.53 Å", "S2": "8 Ti (5 at 2.50, 2 at 2.57 and 1 at 2.66 Å)", "S3": "9 Ti at 2.45 to 2.85 Å"}, "lowest_mixture_of_other_formulas": [{"formula": "Ti3S", "space_group": "Cmcm", "share_of_atoms": 0.667, "formation_energy_eV_per_atom": -0.92, "structure_is_from": "Alexandria"}, {"formula": "TiS", "space_group": "P-6m2", "share_of_atoms": 0.333, "formation_energy_eV_per_atom": -1.651, "structure_is_from": "the Materials Project"}], "energy_above_that_mixture_meV_per_atom": -31}, "measured": ["Measured on Ti2S (Pnnm): band gap 0 eV (metallic, no gap).", "Measured on Ti2S (Pnnm): density 4.6 g/cm³.", "Measured on Ti2S (Pnnm): density 4.8 g/cm³.", "Measured on Ti2S (Pnnm): volume 14.72 Å³/atom (diffraction)."], "notes_on_the_results": {"notes": ["Through its 2 to 5 S, each Ti shares a face with 0 to 1 Ti, edges with 2 to 11 Ti, and corners with 10 to 18 Ti (Ti–S–Ti 66 to 145°).", "The crystal lies 15 meV per atom above another structure of this formula, a measured one (COD 2310457) in space group Pnnm. That structure has a formation energy of −1.209 eV per atom and 14.6 Å³ per atom, and is listed with 36 atoms in its primitive cell. On its own mesh of k-points, that structure's gap is zero in r²SCAN.", "The relaxed crystal is itself among the listed phases, one built by analogy with a form of Ti₂Se.", "No lower state came from starting with parallel or opposed spins."]}, "run_times": {"relaxation_and_ground_state": ["The learned potential PET-MAD, first guess at the structure, which DFT may not use (36 atoms): 18 s on 4 vCPUs (AMD EPYC).", "r²SCAN single point, 15 runs: from 13 s (36 atoms, 56 k-points, light settings) to 75 s (72 atoms, 32 k-points, spin-polarised, light settings) on 16 vCPUs (AMD EPYC), summing to 7.4 min.", "r²SCAN relaxation (36 atoms, 84 k-points, 5 steps): 30 s on 16 vCPUs (AMD EPYC).", "r²SCAN single point with band energies (36 atoms, 96 k-points, bands at 120 k-points): 49 s on 16 vCPUs (AMD EPYC).", "Together these used 2.3 vCPU-hours."]}}